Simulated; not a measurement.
{"formula": "Na3USe4", "space_group": "Cmmm", "property": "orbital make-up of the electronic states", "method": {"name": "r²SCAN+rVV10, with Löwdin's projections of the states", "program": "our DFT code", "known_error": "In our tests on 61 crystals, our DFT code and VASP agreed within 0.05 eV on a centre and 1 point on a share nine times in ten, but another choice of orbitals often changes a share by 10 to 60% of itself, and typically moves a centre by 0.1 eV, or by 0.3 for an early metal's d and 0.7 for a metal's p."}, "notes": ["Our DFT code projects the states on free atoms' orbitals, made orthogonal by Löwdin's method, and our own script averages over energy, so counts and shares are approximate.", "A shell's centre is the mean energy of the middle 80% of its filled states, over all its element's atoms, and its marks are the means around their 10% and 90% points. Its count includes its share of the bonds, so a formally empty shell has one too.", "Energies are from the valence-band top, and states are counted down to −12 eV, or −17 for U 6d and Se 4p. A shell may have gaps between its marks, so its centre is a mean and needn't be a level. Weight in a distant band can pull a mark far out, and the centre too.", "In reality the 5f states of U are much changed by spin–orbit coupling and by correlation, which are left out, so their figures are only a rough guide.", "The shares of the highest filled and the lowest empty state are means over any states that are degenerate with them. Those within 0.3 eV can differ, since a flatter band nearby can outweigh that state.", "The rest of the states lies in shells that aren't named, such as most elements' outer s, or in no orbital, as between the atoms. Most metals' empty p shells aren't projected on, so their neighbours' counts and shares take in part of that weight.", "The d shell of U is wide enough to take in part of the neighbours' states, so its weight in the filled states can be too high.", "These states are calculated without spin–orbit coupling, which would split Se 4p.", "The remaining notes are on the crystal's structure and ground state.", "A partly filled 5f shell has several states in r²SCAN, and a calculation can end in one that is up to 0.1 eV per atom above the lowest, with another gap and another ranking of the magnetic orders.", "The ground state's moments on uranium are the spins alone, without the orbital moments that spin–orbit coupling brings. The real moments on uranium, and their order, may be quite different, or they may vanish.", "r²SCAN puts the filled 5f levels of uranium too high and the empty ones too low, so the real gap may be much wider than r²SCAN's.", "With spin–orbit coupling a gap in r²SCAN+rVV10 is usually too narrow, so it needn't be nearer the real one than the gap without.", "r²SCAN+rVV10 can choose the wrong magnetic order, or give one to a crystal that really has none."], "caution": "The crystal's structure or ground state is in some doubt; see the notes after the results.", "values": {"filled_shells": {"U 6d": {"electrons_per_atom": 2.6, "centre_eV": null, "lower_mark_eV": null, "upper_mark_eV": -1.2}, "U 5f": {"electrons_per_atom": 2.8, "centre_eV": -0.64, "lower_mark_eV": -1.7, "upper_mark_eV": -0.1}, "Se 4p": {"electrons_per_atom": 4.7, "centre_eV": -1.49, "lower_mark_eV": -2.8, "upper_mark_eV": -0.3}}, "shares_within_0.3_eV_of_the_valence_band_top_percent": {"Se 4p": 58, "U 5f": 40, "U 6d": 1, "the rest": 1}, "shares_within_0.3_eV_of_the_conduction_band_bottom_percent": {"U 5f": 84, "Se 4p": 11, "U 6d": 3, "the rest": 2}, "shares_of_the_highest_filled_state_percent": {"Se 4p": 80, "U 5f": 19, "the rest": 1}, "shares_of_the_lowest_empty_state_percent": {"U 5f": 82, "U 6d": 8, "Se 4p": 8, "the rest": 2}}, "structure": {"cell": {"a": 8.314, "b": 11.568, "c": 4.19}, "sites": [["Na", "2a", 0, 0, 0], ["Na", "4f", 0.25, 0.25, 0.5], ["U", "2b", 0.5, 0, 0], ["Se", "4h", 0.2711, 0, 0.5], ["Se", "4i", 0, 0.2695, 0]], "relaxed_in": "r²SCAN+rVV10", "starting_structure": "a calculated one, made by putting other elements into a structure from the Materials Project or the Crystallography Open Database and relaxing it with the learned potential PET-OMat"}, "ground_state": {"method": "r²SCAN+rVV10", "program": "our DFT code", "energy_above_hull_meV_per_atom": 27, "magnetic_order": "antiferromagnetic"}, "notes_on_the_results": {"notes": ["Part of U 6d lies far down, among the s bands, which pull its lower mark down to −11.7 eV, and can pull its centre too, which comes out at −3.58 eV, so neither is given as a value.", "The remaining notes are on the crystal's structure and ground state.", "The crystal lies 27 meV per atom above another structure of this formula, one from Alexandria in space group P2/c."]}, "run_times": {"this_property": ["Our DFT code, r²SCAN+rVV10 single point with density of states (16 atoms, 100 k-points, 448-point k-mesh for the density of states, spin-polarised): 29 s on 16 vCPUs (AMD EPYC)."]}}